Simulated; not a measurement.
{"property": "how strain changes a hop's barrier", "host": "4H-SiC", "formula": "SiC", "defect": "an interstitial O", "symbol": "O_i", "method": "Plane-wave PAW DFT, in a supercell of 160 sites with one k-point away from Γ, Gaussian smearing of 0.01 eV and no symmetry, at 0 K and without vibrations, dispersion or spin–orbit coupling. The starts are the lowest form and the highest saddle of the lowest path for long-range travel that a search with elastic bands had found in r²SCAN, without strain and with an older build. r²SCAN relaxed the atoms to 0.005 eV/Å without strain, and to 0.01 at each strain of the series. The saddle, to twice those forces, came from a minimum-mode search that tested its curvature and order once but not its ends, and was mostly followed by relaxations across that mode and our own Newton steps along it. HSE06 and PBEsol each moved the atoms again, without strain. Each method has its own lattice and elastic constants, and its cutoff's middle is 570 eV in r²SCAN, 510 eV in HSE06 and 510 eV in PBEsol. Each relaxed cell was searched for lower electronic states. A strained one starts from the unstrained structure and magnetic order, so another form may come lower under strain. Dipoles come from the stress less the perfect supercell's, averaged over the defect's own symmetry.", "known_error": "This kind missed its check against measurements. The main methods missed five measured migration volumes, all small, by 93% of their mean size on average. Only one was in a host with a gap, germanium, where r²SCAN has the right sign but over twice the size. No saddle's anisotropy was checked. A migration volume can depend on the supercell's size, mostly in oxides and Ge. In r²SCAN a larger supercell changed 13 of 77 migration volumes by over 10% and 0.5 Å³, with a median of 19% among those. Ten of them were among the 32 in oxides, and two among the five in Ge.", "definitions": "Strain and stress are positive in tension. The conventional cell's a lies along x and its b in the plane of x and y, and tensors are listed as xx, yy, zz, yz, xz and xy. The elastic dipole is minus the formation energy's slope in the strain, with the atoms' chemical potentials fixed. The relaxation volume is that energy's slope in the pressure, where 1 Å³ is 6.24 meV/GPa. It's the crystal's change of volume at a fixed number of sites. An atom's listed neighbours are only its nearest, and may leave out bonds that are over about a tenth longer. The barrier is the saddle's energy over the lowest form's, which needn't lie beside it, and leaves out the defect's formation. The migration dipole is the saddle's less the mean over the lowest form's orientations, and a positive migration volume means that pressure raises the barrier. Under biaxial strain the crystal is a film on the named plane with a free face, and under uniaxial stress a bar along the named direction with free sides, both by linear elasticity. Slopes are for the printed orientation under each equivalent plane or direction. The series takes at each sign the one that lowers the energy most, as if the defect could turn, and does so for the form and the saddle separately, so it gives the easiest copy of this hop, which needn't be enough for long-range travel. The barrier's slopes hold only while a strain splits the lowest form's orientations by less than kT.", "notes": ["Another form lay within 0.15 eV of the lowest, and could fall below it under strain.", "This charge needn't be the stable one at a given Fermi level.", "The series changes the barrier by more than the margin at which the search met another path's top. No such rival was strained, so at the larger strains this needn't be the barrier to travel.", "Without strain, one such path runs only within one plane, or any equivalent one, and the search found none as low that spreads further."], "host_crystal": {"space_group": "P6_3mc", "a_b_c_Å": {"r²SCAN": [3.078, 3.078, 10.077], "HSE06": [3.073, 3.073, 10.056], "PBEsol": [3.078, 3.078, 10.075]}, "volume_per_atom_Å3": {"r²SCAN": 10.33, "HSE06": 10.28, "PBEsol": 10.33}, "bulk_modulus_GPa": {"r²SCAN": 227, "HSE06": 232, "PBEsol": 222}, "elastic_constants_in_r²SCAN_GPa": {"C11": 525, "C12": 108, "C13": 51, "C33": 573, "C44": 172, "C66": 208}, "band_gap_eV": {"r²SCAN": 2.61, "HSE06": 3.15, "PBEsol": 2.12}, "gap_under_pressure_meV_per_GPa": {"r²SCAN": 2.3, "HSE06": 2.3, "PBEsol": 1.1}}, "lowest_form": {"charge": 0, "net_spin_μB": 0, "structure_in_r²SCAN": {"point_group_within_0.1_Å": "m", "in_words": "One O lies between the sites, with 1 C at 1.41 Å and 1 Si at 1.59 Å. One C has 1 O at 1.41 Å and 3 Si at 1.84 to 1.87 Å, and lies 0.48 Å from a site of C, which in the perfect crystal has 4 neighbours at a mean 1.89 Å. The host's other largest moves are Si by 0.42 Å.", "nearest_atoms_Å": ["C 0.26 -0.15 0.64", "O -0.26 0.15 -0.64", "Si 0.16 -0.10 -2.15", "Si 1.82 0.78 0.91", "Si 0.23 -1.97 0.91", "Si -1.34 0.77 0.91"]}, "Bader_charges_and_volumes_in_r²SCAN": "O -1.50 e and 10.0 Å³; C -1.61 e and 12.3 Å³; the perfect host's C -2.89 e and 16.5 Å³; the perfect host's Si +2.89 e and 4.2 Å³", "elastic_dipole_eV": {"r²SCAN": [6.6, 4.1, 31.6, -0.8, 1.5, -2.2], "HSE06": [6.6, 4.2, 31.6, -0.7, 1.3, -2.1], "PBEsol": [6.5, 4.1, 29.7, -0.6, 1.0, -2.1]}, "relaxation_volume_Å3": {"r²SCAN": 10.0, "HSE06": 9.8, "PBEsol": 9.8}}, "saddle": {"charge": 0, "net_spin_μB": 0, "structure_in_r²SCAN": {"point_group_within_0.1_Å": "m", "in_words": "One O lies between the sites, with 1 Si at 1.57 Å and 2 C at 1.86 to 1.87 Å. The host's other largest moves are C by 0.35 Å and C by 0.35 Å.", "nearest_atoms_Å": ["O 0.00 0.00 0.00", "Si 0.00 -1.34 0.81", "C -1.86 -0.11 -0.06", "C 1.86 -0.11 -0.06"]}, "Bader_charges_and_volumes_in_r²SCAN": "O -1.25 e and 9.4 Å³", "elastic_dipole_eV": {"r²SCAN": [21.0, 16.6, 7.4, -3.0, 0.0, 0.0], "HSE06": [20.4, 16.2, 7.4, -2.7, 0.0, 0.0], "PBEsol": [19.0, 15.9, 7.2, -2.4, 0.0, 0.0]}, "relaxation_volume_Å3": {"r²SCAN": 10.6, "HSE06": 10.1, "PBEsol": 10.1}}, "hop": {"largest_moves_between_its_ends": "O by (-1.2, 0.0, 0.0) Å", "barrier_eV": {"r²SCAN": 2.88, "HSE06": 3.16, "PBEsol": 2.61}, "migration_dipole_eV": {"r²SCAN": [15.7, 11.3, -24.3, -3.0, 0.0, 0.0], "HSE06": [15.0, 10.8, -24.2, -2.7, 0.0, 0.0], "PBEsol": [13.6, 10.5, -22.5, -2.4, 0.0, 0.0]}, "migration_volume_Å3": {"r²SCAN": 0.5, "HSE06": 0.3, "PBEsol": 0.3}, "slopes_of_the_barrier": {"meV_per_%_of_biaxial_strain": {"(0 0 1)": {"r²SCAN": -313, "HSE06": -306, "PBEsol": -290}}, "meV_per_%_of_strain_under_uniaxial_stress": {"[1 0 0]": {"r²SCAN": -152, "HSE06": -147, "PBEsol": -132}, "[1 1 0], [0 1 0]": {"r²SCAN": -112, "HSE06": -109, "PBEsol": -104}}}, "classical_rates_with_an_assumed_prefactor_of_1e13_per_s": {"at_400_°C": {"log10_of_hops_per_s": {"r²SCAN": -8.6, "HSE06": -10.7, "PBEsol": -6.5}, "factor_at_1_GPa_of_pressure": {"r²SCAN": 0.94, "HSE06": 0.97, "PBEsol": 0.97}, "range_of_the_methods_in_decades": 4.1}, "at_1000_°C": {"log10_of_hops_per_s": {"r²SCAN": 1.6, "HSE06": 0.5, "PBEsol": 2.7}, "factor_at_1_GPa_of_pressure": {"r²SCAN": 0.97, "HSE06": 0.98, "PBEsol": 0.98}, "range_of_the_methods_in_decades": 2.2}}}, "agreement_of_the_methods": "Each of the defect's volumes and slopes has 3 methods. Of the 6 that aren't close to zero, they agree on every sign, and their range is a median 7% of the largest size.", "series_in_r²SCAN": {"hydrostatic_pressure": {"volume_change_%": [-1.5, 0.0, 1.5], "pressure_GPa": [3.51, 0.0, -3.3], "lowest_form": {"change_in_formation_energy_meV": [216, 0, -210], "mean_distance_from_O_to_its_1_nearest_C_Å": [1.409, 1.411, 1.413]}, "saddle": {"change_in_formation_energy_meV": [227, 0, -222], "mean_distance_from_O_to_its_1_nearest_Si_Å": [1.566, 1.568, 1.57]}, "barrier_eV": [2.891, 2.88, 2.867]}, "biaxial_strain_on_(0 0 1)": {"strain_%": [-2.0, -1.0, 0.0, 1.0, 2.0], "stress_GPa": [-13.58, -6.51, 0.0, 5.98, 11.45], "volume_change_per_unit_strain": 1.82, "lowest_form": {"change_in_formation_energy_meV": [85, 47, 0, -53, -111], "mean_distance_from_O_to_its_1_nearest_C_Å": [1.397, 1.404, 1.411, 1.417, 1.423]}, "saddle": {"change_in_formation_energy_meV": [748, 369, 0, -358, -705], "mean_distance_from_O_to_its_1_nearest_Si_Å": [1.563, 1.565, 1.568, 1.571, 1.574]}, "barrier_eV": [3.542, 3.202, 2.88, 2.575, 2.286]}, "uniaxial_stress_along_[1 0 0]_unless_another_is_named": {"strain_%": [-1.0, 0.0, 1.0], "stress_GPa": [-5.12, 0.0, 4.86], "volume_change_per_unit_strain": 0.73, "lowest_form": {"direction": ["[1 1 0]", null, "[1 0 0]"], "change_in_formation_energy_meV": [-12, 0, -36], "mean_distance_from_O_to_its_1_nearest_C_Å": [1.409, 1.411, 1.414]}, "saddle": {"direction": ["[1 1 0]", null, "[1 0 0]"], "change_in_formation_energy_meV": [131, 0, -170], "mean_distance_from_O_to_its_1_nearest_Si_Å": [1.566, 1.568, 1.567]}, "barrier_eV": [3.022, 2.88, 2.746]}}, "run_times": ["r²SCAN relaxation and search for lower states of the perfect supercell, in the DFT code (160 atoms): 89 s on 8 vCPUs (AMD EPYC).", "r²SCAN relaxation and search for lower states, in the DFT code (161 atoms): 102 s on 8 vCPUs (AMD EPYC).", "r²SCAN relaxations and searches for lower states under strain of the perfect supercell, in the DFT code, 4 runs (160 atoms): 114 to 222 s each on 8 vCPUs (AMD EPYC).", "r²SCAN relaxations and searches for lower states under strain, in the DFT code (161 atoms): 674 s on 8 vCPUs (AMD EPYC).", "r²SCAN saddle search and search for lower states, in the DFT code (161 atoms): 534 s on 8 vCPUs (AMD EPYC).", "r²SCAN saddle searches and searches for lower states under strain, in the DFT code (161 atoms): 746 s on 8 vCPUs (AMD EPYC).", "HSE06 relaxation and search for lower states of the perfect supercell, in the DFT code (160 atoms): 21 s on one H100.", "HSE06 relaxation and search for lower states, in the DFT code (161 atoms): 22 s on one H200.", "HSE06 saddle search and search for lower states, in the DFT code (161 atoms): 34 s on one H200.", "PBEsol relaxation and search for lower states of the perfect supercell, in the DFT code (160 atoms): 37 s on 8 vCPUs (AMD EPYC).", "PBEsol relaxation and search for lower states, in the DFT code (161 atoms): 47 s on 8 vCPUs (AMD EPYC).", "PBEsol saddle search and search for lower states, in the DFT code (161 atoms): 59 s on 8 vCPUs (AMD EPYC)."]}